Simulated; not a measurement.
{"formula": "DyAgZrS4", "space_group": "Imma", "property": "relaxed structure and formation energy", "method": {"name": "r²SCAN", "program": "our DFT code", "known_error": "On compounds of trivalent lanthanides with 4f in the core in our tests, it missed measured volumes by 1.5% and five formation enthalpies by 0.1 eV per atom on average. Its competing phases and elements may have used any of our builds. Put on one zero, their energies agreed within 0.13 meV per atom in nine of ten, but about one magnetic run in fifty ended in another state."}, "notes": ["A learned potential took the relaxation's first steps, and DFT finished it. No distortion of lower symmetry was looked for, except any that an order of spins or orbitals brings, so the crystal may be unstable against one.", "The hull is built from a list of measured and predicted phases of these elements, in the same method. Most of those were relaxed by a learned potential and then loosely by DFT, which in a few left the potential's cell as it was.", "A label such as S1 counts that element's sites, in the structure's order.", "Our list of phases has no other structure of this formula, so none was compared.", "Dy is calculated as trivalent, with its 4f electrons held in the core, so their moment and levels are left out. Its PAW file is pslibrary's, regenerated with an added f projector that was set by agreement with VASP.", "Holding 4f in the core leaves false steps in formation energy from one lanthanide to the next. The energy above the hull mostly cancels these steps. A frozen 4f shell overstates the lanthanides' contraction. In our r²SCAN tests against measured cells, insulators' volumes were typically 2% too large with Pr or Nd and 1 to 2% too small with Dy to Tm, against 0.5% too large with Y, La or Lu.", "r²SCAN puts Cu's and Ag's filled d levels too high, so such a compound's gap is typically 0.6 to 1.1 eV too narrow, and can close."], "values": {"formation_energy_eV_per_atom": -1.681, "energy_above_hull_meV_per_atom": 0, "band_gap_eV": 0.88, "gap_is_direct": true, "least_direct_gap_eV": 0.88, "density_g_per_cm3": 4.92, "volume_Å3_per_atom": 23.62, "magnetic_order_without_4f_moments": "none", "dimensions_of_bonding": 3, "is_polar": false, "nearest_neighbours_Å": {"Ag–S": 2.54, "Zr–S": 2.56, "Dy–S": 2.71}, "neighbours": {"Ag": "4 S (2 at 2.54 and 2 at 2.56 Å) [AgS₄ tetrahedron, angles 101 to 116°]", "Dy": "6 S (4 at 2.71 and 2 at 2.74 Å) [DyS₆ octahedron, angles 83 to 97°]", "Zr": "6 S (2 at 2.56 and 4 at 2.60 Å) [ZrS₆ octahedron, angles 86 to 94°]", "S1": "1 Ag at 2.56 Å, 2 Zr at 2.60 Å and 1 Dy at 2.74 Å", "S2": "1 Ag at 2.54 Å, 1 Zr at 2.56 Å and 2 Dy at 2.71 Å"}, "shortest_distances_of_other_pairs_Å": {"Zr–Zr": 3.81, "Dy–Zr": 3.88, "Dy–Dy": 3.94}, "lowest_mixture_of_other_formulas": [{"formula": "DyAgS2", "space_group": "P4_32_12", "share_of_atoms": 0.571, "formation_energy_eV_per_atom": -1.562, "structure_is_from": "the Materials Project"}, {"formula": "ZrS2", "space_group": "P-3m1", "share_of_atoms": 0.429, "formation_energy_eV_per_atom": -1.793, "structure_is_from": "the Materials Project"}], "energy_above_that_mixture_meV_per_atom": -20}, "structure": {"cell": {"a": 7.618, "b": 7.886, "c": 11.01}, "sites": [["Ag", "4e", 0, 0.25, 0.6281], ["Dy", "4a", 0, 0, 0], ["Zr", "4c", 0.25, 0.25, 0.25], ["S", "8h", 0, 0.0255, 0.2484], ["S", "8i", 0.2426, 0.25, 0.0178]], "relaxed_in": "r²SCAN", "before_relaxation": {"source": "a calculated one from the Alexandria database", "space_group": "Imma", "cell": {"a": 7.642, "b": 7.938, "c": 11.059}, "sites": [["Ag", "4e", 0, 0.25, 0.6279], ["Dy", "4a", 0, 0, 0], ["Zr", "4c", 0.25, 0.25, 0.25], ["S", "8h", 0, 0.0255, 0.2484], ["S", "8i", 0.2418, 0.25, 0.0178]]}}, "notes_on_the_results": {"notes": ["Through its 4 S, Ag shares corners with 6 Dy and 6 Zr. Through its 6 S, Dy shares edges with 2 Dy and 4 Zr, and corners with 6 Ag. Through its 6 S, Zr shares edges with 4 Dy and 2 Zr, and corners with 6 Ag.", "The formation energy is relative to fcc Ag, hcp Dy (taken without spin, though weak 5d moments would lower that metal by about 20 meV per atom in r²SCAN with 4f frozen), ω-Zr (lower in r²SCAN than its usual form) and orthorhombic S₈.", "The relaxed crystal is itself among the listed phases, one from Alexandria.", "No moments survive from a start with parallel spins.", "The band gap is direct, at Γ."]}, "run_times": {"relaxation_and_ground_state": ["The learned potential PET-OMat, first guess at the structure, which DFT may not use (14 atoms): 7 s on 4 vCPUs (AMD EPYC).", "Our DFT code, r²SCAN single point, 3 runs (14 atoms): from 15 s (3×3×3 k-mesh, spin-polarised) to 33 s (128 k-points) on 4 vCPUs (Intel Xeon), summing to 75 s.", "Our DFT code, r²SCAN relaxation (14 atoms, 72 k-points, 5 steps): 8 s on 16 vCPUs (AMD EPYC).", "Our DFT code, r²SCAN single point with band energies (14 atoms, 72 k-points, bands at 92 k-points): 12 s on 16 vCPUs (Intel Xeon).", "Our DFT code, r²SCAN single point with band energies (14 atoms, 72 k-points, bands at 4 k-points): 23 s on 4 vCPUs (Intel Xeon).", "Together these used 12 vCPU-minutes."]}}